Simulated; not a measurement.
{"formula": "Cs2AuZnO", "space_group": "P2_1/m", "property": "optical response and colour of a metal", "method": {"name": "r²SCAN+rVV10", "program": "dft", "known_error": "In our tests on 21 metals, its reflectance near 633 nm missed the measured one by 4 percentage points in the median, but by 19 to 28 in copper, TiN and AuAl₂, and in an earlier test by 38 in VN."}, "notes": ["The spectrum is that of independent particles, without local fields or spin–orbit coupling. The free electrons' damping isn't calculated, but taken as 0.1 eV. The transitions between bands are smeared by 0.1 eV, and their lifetimes, which would smooth peaks and dips, are left out.", "A reflectance is a flat surface's at normal incidence, and the colour is that of its mirror reflection in daylight. They and ε are means over polarisations. The film is free-standing and has that mean ε, and the sunlight is AM1.5G. The sphere is far smaller than the wavelength, and a value for a range is a mean over photon energy. The dip is the lowest clear local minimum from 390 to 750 nm, and its place is only rough.", "The lowest plasmon is taken as the first energy at which ε₁ rises through zero with an ε₂ under 2, or under 5 if that zero is sharp. The strongest peak of energy loss can lie far higher."], "caution": "Some of these results are doubtful; see the notes after them.", "structure": {"cell": {"a": 6.938, "b": 4.699, "c": 8.804, "beta": 105.28}, "sites": [["Cs", "2e", 0.0691, 0.25, 0.3421], ["Cs", "2e", 0.2447, 0.25, 0.9749], ["Au", "2e", 0.5755, 0.25, 0.3857], ["Zn", "2e", 0.5616, 0.25, 0.6886], ["O", "2e", 0.8136, 0.25, 0.829]], "relaxed_in": "r²SCAN+rVV10", "starting_structure": "a calculated one from the Alexandria database"}, "values": {"unscreened_plasma_energy_of_free_electrons_eV": 2.82, "least_unscreened_plasma_energy_over_polarisations_eV": 0.15, "polarisation_of_plasmon_and_onset": "in the direction in which the crystal conducts best", "lowest_plasmon_eV": 2.13, "interband_onset_eV": 1.2, "width_of_clear_window_above_plasmon_eV": 0.03, "reflectance_percent": {"450 nm": 24, "550 nm": 22, "633 nm": 33, "650 nm": 35}, "permittivity_at_633_nm": {"ε1": 4.6, "ε2": 1.4}, "dip_in_reflectance": {"wavelength_nm": 560, "reflectance_percent": 21}, "interband_ε2": {"0.5 eV": 0.29, "0.75 eV": 0.34, "1 eV": 0.34, "1.25 eV": 1.0, "1.5 eV": 1.4, "2 eV": 1.3, "3 eV": 4.8, "5 eV": 3.3}, "colour_CIELAB": {"L*": 56, "a*": 10, "b*": 0, "C*": 10}, "sunlight_absorbed_by_an_opaque_piece_percent": 65, "daylight_through_a_10_nm_film_percent": 73, "width_of_hyperbolic_range_eV": 1.7, "absorption_of_a_small_sphere_in_water_um2_per_um3": {"400 to 700 nm": 15, "700 to 1350 nm": 12}, "mean_interband_ε2_from_800_to_2500_nm": 0.64}, "ground_state": {"method": "r²SCAN+rVV10", "program": "dft", "energy_above_hull_meV_per_atom": 31, "magnetic_order": "none"}, "notes_on_the_results": {"notes": ["The free electrons' plasma energy is 2.82 eV (4.9 along b, 0.3 at 43° from c and 0.2 at 27° from a). The plasmon is given for light polarised in the direction in which the crystal conducts best. With the transitions between bands, the lowest plasmon lies at 2.13 eV, where that polarisation's ε₁ rises through zero and ε₂, with the free electrons' part, is 1.2.", "Up to 8 eV, the mean ε₂ of the transitions between bands has local peaks of 2.0 at 1.6 eV and 5.6 at 3.9 eV. For light polarised in the direction in which the crystal conducts best, the ε₂ of the transitions between bands first reaches 1 at 1.20 eV. It stays under 1 from the plasmon up to 2.16 eV, which is a clear window of 0.03 eV, less than the transitions are smeared by.", "At 633 nm, by axis, ε is −1.4 + 1.0i along b, 6.7 + 0.98i nearly perpendicular to the bc plane and 8.6 + 2.2i at 6° from c. Depending on the polarisation, the reflectance runs from 20 to 55%, a contrast of 34 points by the unrounded values.", "Between 0.5 and 5 eV, a small sphere of it in water absorbs with its most prominent peak at 1.74 eV, where its cross-section for each volume is 46 μm² per μm³ and ε is −3.3 + 1.4i for the polarisation that absorbs most. By 5 eV that cross-section has risen further, to 56. The sphere's plasmon needs ε₁ near −3.5 and a small ε₂.", "From 0.3 eV, the lowest energy that is looked at, to 2.00 eV the crystal is hyperbolic: ε₁ is negative for one polarisation and positive for another, and in both larger in size than ε₂. The loss matters least at 0.96 eV, where ε is −21 + 3.1i along b and 6.1 + 0.16i nearly perpendicular to the bc plane. Its upper end is set by the negative ε₁, and just beyond it ε is −0.98 + 0.99i along b.", "r²SCAN+rVV10 puts the filled d bands of Au too high, so any transitions from them begin too low, in a true metal by some tenths of an eV. Its free electrons move almost only along one direction. Such a metal often opens a gap by a Peierls distortion, which needs a larger cell or less symmetry than the relaxation allows.", "The remaining notes are on the crystal's structure and ground state.", "The crystal's relaxation moved far from the starting structure."]}, "run_times": {"this_property": ["r²SCAN+rVV10 single point with independent-particle optics (10 atoms, 240 k-points, 120-point k-mesh for the optics, 132 bands, k·p interpolation between the k-points): 33 s on 16 vCPUs (Intel Xeon)."]}}